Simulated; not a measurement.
{"formula": "RbPbBiO3", "space_group": "P2_1/m", "property": "relaxed structure and formation energy", "method": {"name": "r²SCAN", "program": "dft", "known_error": "On oxides and halides in our tests, it missed measured formation enthalpies by 0.07 eV per atom and volumes by 1% on average. Its competing phases and elements may have used any of our builds. Put on one zero, their energies agreed within 0.13 meV per atom in nine of ten, but about one magnetic run in fifty ended in another state."}, "notes": ["The values with spin–orbit coupling rest on a further run, with no atom moved. All the others leave it out. In our tests on four compounds of Pb, formation energies lay 0.12 eV per atom below measured enthalpies on average without the coupling, and 0.03 below with it.", "The hull is built from a list of measured and predicted phases of these elements, in the same method. Most of those were relaxed by a learned potential and then loosely by DFT, which in a few left the potential's cell as it was.", "Without spin–orbit coupling, which lowers free atoms of Tl, Pb, Bi and Po, the cohesive energy is too high.", "A label such as O1 counts that element's sites, in the structure's order.", "The formation energy is relative to bcc Rb, fcc Pb, rhombohedral Bi and O₂ molecules.", "Our list of phases has no other structure of this formula, so none was compared.", "The gap in r²SCAN is typically 20 to 30% too narrow, by our tests.", "With spin–orbit coupling a gap in r²SCAN is usually too narrow, so it needn't be nearer the real one than the gap without."], "values": {"formation_energy_eV_per_atom": -1.358, "energy_above_hull_meV_per_atom": 34, "cohesive_energy_eV_per_atom": 3.75, "band_gap_eV": 1.88, "gap_is_direct": false, "least_direct_gap_eV": 2.43, "density_g_per_cm3": 7.39, "volume_Å3_per_atom": 20.59, "magnetic_order": "none", "formation_energy_with_spin_orbit_eV_per_atom": -1.254, "band_gap_with_spin_orbit_eV": 1.77, "least_direct_gap_with_spin_orbit_eV": 2.3, "dimensions_of_bonding": 3, "is_polar": false, "nearest_neighbours_Å": {"Bi–O": 2.08, "Pb–O": 2.25, "Rb–O": 2.87}, "neighbours": {"Rb": "6 O (5 at 2.87 to 2.92 and 1 at 3.38 Å)", "Pb": "4 O (2 at 2.25, 1 at 2.41 and 1 at 2.49 Å) [PbO₄, all to one side, with angles of 79, 86, 103 and 156°]", "Bi": "5 O (1 at 2.08, 2 at 2.25 and 2 at 2.49 Å)", "O1": "3 Pb (2 at 2.25 and 1 at 2.49 Å) and 2 Rb at 2.92 Å", "O2": "2 Bi at 2.25 Å, 1 Pb at 2.41 Å and 2 Rb at 2.91 and 3.38 Å", "O3": "3 Bi (1 at 2.08 and 2 at 2.49 Å) and 2 Rb at 2.87 Å"}, "shortest_distances_of_other_pairs_Å": {"Rb–Rb": 3.52, "Pb–Pb": 3.52, "Bi–Bi": 3.52, "Rb–Pb": 3.6, "Rb–Bi": 3.81}, "lowest_mixture_of_other_formulas": [{"formula": "RbBiO2", "space_group": "C2/c", "share_of_atoms": 0.667, "formation_energy_eV_per_atom": -1.465, "structure_is_from": "the Materials Project"}, {"formula": "PbO", "space_group": "P4/nmm", "share_of_atoms": 0.333, "formation_energy_eV_per_atom": -1.248, "structure_is_from": "the Materials Project"}], "energy_above_that_mixture_meV_per_atom": 34}, "structure": {"cell": {"a": 6.241, "b": 3.524, "c": 11.265, "beta": 94.15}, "sites": [["Rb", "2e", 0.227, 0.25, 0.2441], ["Pb", "2e", 0.7723, 0.25, 0.4235], ["Bi", "2e", 0.2966, 0.25, 0.911], ["O", "2e", 0.0155, 0.25, 0.6087], ["O", "2e", 0.6849, 0.25, 0.2117], ["O", "2e", 0.6303, 0.25, 0.9354]], "relaxed_in": "r²SCAN", "before_relaxation": {"source": "a calculated one from the Alexandria database", "space_group": "P2_1/m", "cell": {"a": 6.583, "b": 3.572, "c": 11.201, "beta": 93.63}, "sites": [["Rb", "2e", 0.2082, 0.25, 0.2387], ["Pb", "2e", 0.7725, 0.25, 0.4296], ["Bi", "2e", 0.3227, 0.25, 0.9004], ["O", "2e", 0.0299, 0.25, 0.6153], ["O", "2e", 0.64, 0.25, 0.2234], ["O", "2e", 0.6425, 0.25, 0.9424]]}}, "notes_on_the_results": {"notes": ["DFT reaches this structure both by itself and after a learned potential has taken the relaxation's first steps. No distortion of lower symmetry was looked for, except any that an order of spins or orbitals brings, so the crystal may be unstable against one.", "Through its 4 O, Pb shares edges with 2 Pb, and corners with 2 Pb (Pb–O–Pb 103°) and 2 Bi. Through its 5 O, Bi shares edges with 4 Bi, and corners with 2 Pb. That count leaves out Rb.", "No moments survive from a start with parallel spins.", "The band gap is indirect, from a point near k = (0, 0.12, 0) to the zone-boundary point k = (0.5, 0, −0.5). The least direct gap lies at a point near k = (0.39, 0, −0.36). Here k is in the reciprocal axes of the conventional cell."]}, "run_times": {"relaxation_and_ground_state": ["The learned potential PET-MAD, first guess at the structure, which DFT may not use (12 atoms): 12 s on 4 vCPUs (AMD EPYC).", "r²SCAN single point, 4 runs (12 atoms): from 8 s (24 k-points) to 22 s (160 k-points) on 4 vCPUs (Intel Xeon), summing to 58 s.", "r²SCAN relaxation, 3 runs (12 atoms): from 15 s (24 k-points, 7 steps) to 35 s (40 k-points, 10 steps) on 4 vCPUs (Intel Xeon), summing to 83 s.", "r²SCAN single point with band energies (12 atoms, 40 k-points, bands at 100 k-points): 12 s on 16 vCPUs (Intel Xeon).", "r²SCAN single point with band energies, 2 runs (12 atoms, 40 k-points): 13 s (bands at 20 k-points) and 17 s (bands at 35 k-points) on 4 vCPUs (Intel Xeon).", "r²SCAN+SOC single point with band energies, 2 runs (12 atoms, 24 k-points): 10 s (with a search for the band edges over many further k-points) and 11 s (bands at 13 k-points) on 16 vCPUs (Intel Xeon).", "Together these used 21 vCPU-minutes."]}}